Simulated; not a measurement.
{"formula": "ZnS", "space_group": "P3m1", "property": "infrared spectrum", "method": {"name": "r²SCAN, from the harmonic vibrations at Γ and the Born charges", "program": "dft", "known_error": "In our tests of r²SCAN on 200 measured infrared and Raman lines of 41 crystals, half of the frequencies were within 1.6% and nine in ten within 7%, soft ones worst, but no intensity was compared with a measurement."}, "notes": ["By symmetry, the optical modes are 27A1 + 27E, seen in both Raman and infrared spectra.", "Only a few kinds of bond are examined in naming a mode's motion, so it may also stretch others.", "The lines are at their harmonic, transverse frequencies. Stability away from Γ wasn't calculated. Intensities are areas, averaged over directions and for a mole of the formula as it's written. A relative one has the largest as 100. Brackets give the direction of the field that is absorbed. Only the main shares of the kinetic energy are given.", "The remaining notes are on the crystal's structure and ground state.", "The gap in r²SCAN is typically 20 to 30% too narrow, by our tests."], "structure": {"cell": {"a": 3.809, "c": 43.623}, "sites": [["Zn", "1a", 0, 0, 0], ["Zn", "1a", 0, 0, 0.143], ["Zn", "1a", 0, 0, 0.2861], ["Zn", "1a", 0, 0, 0.4291], ["Zn", "1a", 0, 0, 0.6431], ["Zn", "1a", 0, 0, 0.786], ["Zn", "1b", "1/3", "2/3", 0.0714], ["Zn", "1b", "1/3", "2/3", 0.2145], ["Zn", "1b", "1/3", "2/3", 0.3576], ["Zn", "1b", "1/3", "2/3", 0.5718], ["Zn", "1b", "1/3", "2/3", 0.8573], ["Zn", "1c", "2/3", "1/3", 0.5004], ["Zn", "1c", "2/3", "1/3", 0.7145], ["Zn", "1c", "2/3", "1/3", 0.9287], ["S", "1a", 0, 0, 0.0535], ["S", "1a", 0, 0, 0.1966], ["S", "1a", 0, 0, 0.3396], ["S", "1a", 0, 0, 0.4826], ["S", "1a", 0, 0, 0.6966], ["S", "1a", 0, 0, 0.8395], ["S", "1b", "1/3", "2/3", 0.125], ["S", "1b", "1/3", "2/3", 0.2681], ["S", "1b", "1/3", "2/3", 0.4112], ["S", "1b", "1/3", "2/3", 0.6253], ["S", "1b", "1/3", "2/3", 0.9108], ["S", "1c", "2/3", "1/3", 0.5539], ["S", "1c", "2/3", "1/3", 0.7681], ["S", "1c", "2/3", "1/3", 0.9822]], "relaxed_in": "r²SCAN", "starting_structure": "a calculated one from the Materials Project"}, "values": {"infrared_active_lines": 54, "strongest_line_cm-1": 274, "its_intensity_km_per_mol": 297, "total_intensity_km_per_mol": 533, "highest_polar_longitudinal_frequency_cm-1": 343, "lines": [{"frequency_cm-1": 20, "symmetry": "E (⊥ c)", "relative_intensity": 0, "raman_active": true, "kinetic_energy": "Zn 68%, S 32%"}, {"frequency_cm-1": 20, "symmetry": "E (⊥ c)", "relative_intensity": 0, "raman_active": true, "kinetic_energy": "Zn 68%, S 32%"}, {"frequency_cm-1": 38, "symmetry": "E (⊥ c)", "relative_intensity": 0, "raman_active": true, "kinetic_energy": "Zn 69%, S 31%"}, {"frequency_cm-1": 38, "symmetry": "E (⊥ c)", "relative_intensity": 0, "raman_active": true, "kinetic_energy": "Zn 69%, S 31%"}, {"frequency_cm-1": 45, "symmetry": "A1 (∥ c)", "relative_intensity": 0, "raman_active": true, "kinetic_energy": "Zn 68%, S 32%"}, {"frequency_cm-1": 46, "symmetry": "A1 (∥ c)", "relative_intensity": 0, "raman_active": true, "kinetic_energy": "Zn 68%, S 32%"}, {"frequency_cm-1": 52, "symmetry": "E (⊥ c)", "relative_intensity": 0, "raman_active": true, "kinetic_energy": "Zn 71%, S 29%"}, {"frequency_cm-1": 52, "symmetry": "E (⊥ c)", "relative_intensity": 0, "raman_active": true, "kinetic_energy": "Zn 71%, S 29%"}, {"frequency_cm-1": 62, "symmetry": "E (⊥ c)", "relative_intensity": 0, "raman_active": true, "kinetic_energy": "Zn 73%, S 27%"}, {"frequency_cm-1": 62, "symmetry": "E (⊥ c)", "relative_intensity": 0, "raman_active": true, "kinetic_energy": "Zn 73%, S 27%"}, {"frequency_cm-1": 68, "symmetry": "E (⊥ c)", "relative_intensity": 0, "raman_active": true, "kinetic_energy": "Zn 74%, S 26%"}, {"frequency_cm-1": 68, "symmetry": "E (⊥ c)", "relative_intensity": 0, "raman_active": true, "kinetic_energy": "Zn 74%, S 26%"}, {"frequency_cm-1": 71, "symmetry": "E (⊥ c)", "relative_intensity": 0, "raman_active": true, "kinetic_energy": "Zn 75%, S 25%"}, {"frequency_cm-1": 71, "symmetry": "E (⊥ c)", "relative_intensity": 0, "raman_active": true, "kinetic_energy": "Zn 75%, S 25%"}, {"frequency_cm-1": 72, "symmetry": "E (⊥ c)", "relative_intensity": 0, "raman_active": true, "kinetic_energy": "Zn 76%, S 24%"}, {"frequency_cm-1": 88, "symmetry": "A1 (∥ c)", "relative_intensity": 0, "raman_active": true, "kinetic_energy": "Zn 71%, S 29%"}, {"frequency_cm-1": 88, "symmetry": "A1 (∥ c)", "relative_intensity": 0, "raman_active": true, "kinetic_energy": "Zn 71%, S 29%"}, {"frequency_cm-1": 126, "symmetry": "A1 (∥ c)", "relative_intensity": 0, "raman_active": true, "kinetic_energy": "Zn 76%, S 24%"}, {"frequency_cm-1": 126, "symmetry": "A1 (∥ c)", "relative_intensity": 0, "raman_active": true, "kinetic_energy": "Zn 76%, S 24%"}, {"frequency_cm-1": 156, "symmetry": "A1 (∥ c)", "relative_intensity": 0, "raman_active": true, "kinetic_energy": "Zn 83%, S 17%"}, {"frequency_cm-1": 157, "symmetry": "A1 (∥ c)", "relative_intensity": 0, "raman_active": true, "kinetic_energy": "Zn 83%, S 17%"}, {"frequency_cm-1": 179, "symmetry": "A1 (∥ c)", "relative_intensity": 0, "raman_active": true, "kinetic_energy": "Zn 90%"}, {"frequency_cm-1": 179, "symmetry": "A1 (∥ c)", "relative_intensity": 0, "raman_active": true, "kinetic_energy": "Zn 90%"}, {"frequency_cm-1": 191, "symmetry": "A1 (∥ c)", "relative_intensity": 0, "raman_active": true, "kinetic_energy": "Zn 95%"}, {"frequency_cm-1": 192, "symmetry": "A1 (∥ c)", "relative_intensity": 0, "raman_active": true, "kinetic_energy": "Zn 95%"}, {"frequency_cm-1": 196, "symmetry": "A1 (∥ c)", "relative_intensity": 0, "raman_active": true, "kinetic_energy": "Zn 97%"}, {"frequency_cm-1": 272, "symmetry": "A1 (∥ c)", "relative_intensity": 62, "raman_active": true, "kinetic_energy": "S 67%, Zn 33%", "motion": "stretches Zn–S"}, {"frequency_cm-1": 274, "symmetry": "E (⊥ c)", "relative_intensity": 100, "raman_active": true, "kinetic_energy": "S 67%, Zn 33%", "motion": "stretches Zn–S"}, {"frequency_cm-1": 274, "symmetry": "E (⊥ c)", "relative_intensity": 1, "raman_active": true, "kinetic_energy": "S 68%, Zn 32%", "motion": "stretches Zn–S"}, {"frequency_cm-1": 275, "symmetry": "E (⊥ c)", "relative_intensity": 16, "raman_active": true, "kinetic_energy": "S 68%, Zn 32%", "motion": "stretches Zn–S"}, {"frequency_cm-1": 276, "symmetry": "E (⊥ c)", "relative_intensity": 0, "raman_active": true, "kinetic_energy": "S 69%, Zn 31%", "motion": "stretches Zn–S"}, {"frequency_cm-1": 276, "symmetry": "E (⊥ c)", "relative_intensity": 0, "raman_active": true, "kinetic_energy": "S 69%, Zn 31%", "motion": "stretches Zn–S"}, {"frequency_cm-1": 277, "symmetry": "E (⊥ c)", "relative_intensity": 0, "raman_active": true, "kinetic_energy": "S 71%, Zn 29%", "motion": "stretches Zn–S"}, {"frequency_cm-1": 278, "symmetry": "E (⊥ c)", "relative_intensity": 0, "raman_active": true, "kinetic_energy": "S 72%, Zn 28%", "motion": "stretches Zn–S"}, {"frequency_cm-1": 280, "symmetry": "E (⊥ c)", "relative_intensity": 0, "raman_active": true, "kinetic_energy": "S 74%, Zn 26%", "motion": "stretches Zn–S"}, {"frequency_cm-1": 280, "symmetry": "E (⊥ c)", "relative_intensity": 0, "raman_active": true, "kinetic_energy": "S 73%, Zn 27%", "motion": "stretches Zn–S"}, {"frequency_cm-1": 281, "symmetry": "E (⊥ c)", "relative_intensity": 0, "raman_active": true, "kinetic_energy": "S 74%, Zn 26%", "motion": "stretches Zn–S"}, {"frequency_cm-1": 284, "symmetry": "E (⊥ c)", "relative_intensity": 0, "raman_active": true, "kinetic_energy": "S 74%, Zn 26%", "motion": "stretches Zn–S"}, {"frequency_cm-1": 285, "symmetry": "E (⊥ c)", "relative_intensity": 0, "raman_active": true, "kinetic_energy": "S 75%, Zn 25%", "motion": "stretches Zn–S"}, {"frequency_cm-1": 288, "symmetry": "E (⊥ c)", "relative_intensity": 0, "raman_active": true, "kinetic_energy": "S 75%, Zn 25%", "motion": "stretches Zn–S"}, {"frequency_cm-1": 288, "symmetry": "E (⊥ c)", "relative_intensity": 0, "raman_active": true, "kinetic_energy": "S 75%, Zn 25%", "motion": "stretches Zn–S"}, {"frequency_cm-1": 338, "symmetry": "A1 (∥ c)", "relative_intensity": 0, "raman_active": true, "kinetic_energy": "S 94%", "motion": "stretches Zn–S"}, {"frequency_cm-1": 338, "symmetry": "A1 (∥ c)", "relative_intensity": 0, "raman_active": true, "kinetic_energy": "S 95%", "motion": "stretches Zn–S"}, {"frequency_cm-1": 338, "symmetry": "A1 (∥ c)", "relative_intensity": 0, "raman_active": true, "kinetic_energy": "S 90%", "motion": "stretches Zn–S"}, {"frequency_cm-1": 338, "symmetry": "A1 (∥ c)", "relative_intensity": 0, "raman_active": true, "kinetic_energy": "S 88%", "motion": "stretches Zn–S"}, {"frequency_cm-1": 339, "symmetry": "A1 (∥ c)", "relative_intensity": 0, "raman_active": true, "kinetic_energy": "S 86%", "motion": "stretches Zn–S"}, {"frequency_cm-1": 339, "symmetry": "A1 (∥ c)", "relative_intensity": 0, "raman_active": true, "kinetic_energy": "S 86%", "motion": "stretches Zn–S"}, {"frequency_cm-1": 339, "symmetry": "A1 (∥ c)", "relative_intensity": 0, "raman_active": true, "kinetic_energy": "S 92%", "motion": "stretches Zn–S"}, {"frequency_cm-1": 340, "symmetry": "A1 (∥ c)", "relative_intensity": 0, "raman_active": true, "kinetic_energy": "S 77%, Zn 23%", "motion": "stretches Zn–S"}, {"frequency_cm-1": 340, "symmetry": "A1 (∥ c)", "relative_intensity": 0, "raman_active": true, "kinetic_energy": "S 77%, Zn 23%", "motion": "stretches Zn–S"}, {"frequency_cm-1": 341, "symmetry": "A1 (∥ c)", "relative_intensity": 0, "raman_active": true, "kinetic_energy": "S 71%, Zn 29%", "motion": "stretches Zn–S"}, {"frequency_cm-1": 341, "symmetry": "A1 (∥ c)", "relative_intensity": 0, "raman_active": true, "kinetic_energy": "S 72%, Zn 28%", "motion": "stretches Zn–S"}, {"frequency_cm-1": 342, "symmetry": "A1 (∥ c)", "relative_intensity": 0, "raman_active": true, "kinetic_energy": "S 69%, Zn 31%", "motion": "stretches Zn–S"}, {"frequency_cm-1": 342, "symmetry": "A1 (∥ c)", "relative_intensity": 0, "raman_active": true, "kinetic_energy": "S 68%, Zn 32%", "motion": "stretches Zn–S"}]}, "measured": ["Measured on ZnS (phase not stated): zone-centre LO phonon 43.6 meV, or 352 cm⁻¹.", "Measured on ZnS (cubic, F-43m): zone-centre LO phonon 352 cm⁻¹ (300 K)."], "ground_state": {"method": "r²SCAN", "program": "dft", "energy_above_hull_meV_per_atom": 0, "magnetic_order": "none"}, "notes_on_the_results": {"notes": ["The Born charges, as means over directions and each element's atoms, are 1.98 for Zn and −1.98 for S."]}, "run_times": {"this_property": ["r²SCAN DFPT Γ-point phonons, permittivity and Born charges with their ground state (28 atoms, 49 k-points, further k-points of its own for the field's response): 3.0 min on 16 vCPUs (AMD EPYC)."]}}